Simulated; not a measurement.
{"formula": "Ba4Ta2O9", "space_group": "P6_3/m", "property": "point defect", "of": {"defect": "W on Ta's site"}, "method": {"name": "r²SCAN supercell at one k-point, searched from several starting structures in PBEsol, relaxed in VASP, given its energies by single points in our DFT code, corrected for its size, and set against HSE06's band edges", "program": "VASP 6.6.1 for the supercells' structures, with our DFT code for their energies, our DFT code for the band edges and the permittivity, and pydefect 0.10.1 for the correction", "known_error": "Twenty donors' levels were 0.15 eV from measured ones on average, but the seven deeper than 0.1 eV were 0.4 off and the worst 1.4; formation energies were 0.5 eV off for Schottky and Frenkel pairs, nearly all in halides, and a like calculation of neutral oxygen vacancies was 0.8 eV off. All those tests but the oxygen vacancies' had VASP's energies for the supercells, and not our DFT code's. The cells weren't relaxed again in our DFT code, which would usually change the energies only slightly. A capture's relaxation and emission peak are more sensitive to that."}, "notes": ["Charges from +1 to −3 were calculated, in a supercell of 90 atoms whose images lie 10.6 Å apart. There, at one mean-value k-point, away from Γ, VASP relaxed 19 defect structures with PBEsol, and then, with r²SCAN, the best at each charge that the defect held. A relaxation stops, often at its first step in the second functional, once it is predicted to gain under 4 meV more in the first or 8 meV in the second, and that gain is counted. One that runs out of steps may have up to 50 meV left. The size correction (after Kumagai and Oba) uses a static permittivity of 13.6 to 18.7 by axis.", "Where W has a partly filled d or f shell, its levels are less sure, since r²SCAN misplaces such a shell.", "Each charge's spin was chosen at a k-point that splits degenerate levels, and in PBEsol unless another came close there, so a higher one may be the true one. Only the nearest neighbours are listed, so longer bonds may be left out. In such a compound of Ta, HSE06's gap may be too wide as well as too narrow, and the levels' depths err with it. The edges' error also passes into the formation energies of charged states, and of those with a shallow or localised carrier.", "Spin–orbit coupling is left out, though it is strong in the 5d shell of W, so any level or spin that involves that shell is less sure.", "The remaining notes are on the crystal's structure and ground state.", "In a wide-gap oxide of Ti, V, Nb, Ta, Mo or W, the gap in r²SCAN is typically 0 to 15% below the measured edge of absorption, by our tests."], "caution": "Some of these results are doubtful; see the notes after them.", "structure": {"cell": {"a": 6.095, "c": 16.528}, "sites": [["Ba", "2a", 0, 0, 0.25], ["Ba", "2b", 0, 0, 0], ["Ba", "4f", "1/3", "2/3", 0.1336], ["Ta", "4f", "1/3", "2/3", 0.6596], ["O", "6h", 0.4738, 0.046, 0.25], ["O", "12i", 0.1089, 0.3562, 0.6084]], "relaxed_in": "r²SCAN", "starting_structure": "a calculated one from the Materials Project"}, "values": {"host_band_gap_eV": 5.59, "stable_charges": [1, 0, -1], "further_charges_may_be_stable": true, "transition_levels": [{"charges": "+1/0", "above_valence_band_eV": 4.19, "below_conduction_band_eV": 1.4}, {"charges": "0/-1", "above_valence_band_eV": 4.64, "below_conduction_band_eV": 0.95}], "formation_energy_with_fermi_level_at_valence_band_top_eV": {"+1": -3.22, "0": 0.97, "-1": 5.61}, "formation_energy_with_fermi_level_in_mid_gap_eV": -0.43, "growth_for_these_energies": {"favours_the_defect": "most", "chemical_potentials_from_elements_at_0_K_eV": {"W": 0.0, "Ta": -2.64}, "in_equilibrium_with": ["elemental W", "solid Ba₃WO₆ (structure by analogy)", "solid Ba₂WO₅ from the Materials Project"]}, "unpaired_electrons": {"+1": 0, "0": 1, "-1": 0}, "capture_of_a_carrier": {"charge_before": 0, "captures": "hole", "zero_phonon_line_eV": 4.19, "relaxation_energy_eV": 1.05, "mean_phonon_energy_meV": 69, "huang_rhys_factor": 15.3, "classical_barrier_to_nonradiative_capture_eV": 2.35, "emission_peak_if_radiative_eV": 3.14, "emission_width_at_300_K_eV": 0.68}}, "ground_state": {"method": "r²SCAN", "program": "our DFT code", "energy_above_hull_meV_per_atom": 0, "magnetic_order": "none"}, "notes_on_the_results": {"notes": ["Aligned by the mean electrostatic potential, HSE06's valence-band top lies 0.73 eV below r²SCAN's, and its conduction-band bottom 0.30 eV above r²SCAN's, whose gap is 4.55 eV with the supercell's settings. These values leave out spin–orbit coupling, which hardly changes the ground state's gap. Unless it is said below, a deep level stays put while those edges move, so its depth changes by that edge's shift.", "The formation energies and levels are from single points in our DFT code with r²SCAN, at the same k-point, on the structures that VASP relaxed: the perfect cell's and the defect's at charges of +1, 0, −1, −2 and −3. The elements' energies are our DFT code's too, as the chemical potentials are. The structures, the spins, the orbitals that decide which states count and the relaxation that follows a capture are VASP's. So are r²SCAN's own gap and band edges above, and the energy by which the perfect crystal traps a carrier, which therefore compares only roughly with the energies here.", "At a charge of +1, it has 6 O at 1.82 to 2.08 Å, where Ta had 6 O at 1.89 to 2.15 Å. At a charge of 0, with one unpaired electron and 67% of the atoms' spin on one W, it has 6 O at 1.87 to 2.12 Å, where Ta had 6 O at 1.89 to 2.15 Å. At a charge of −1, it has 6 O at 1.91 to 2.13 Å, where Ta had 6 O at 1.89 to 2.15 Å. At a charge of −3, with two unpaired electrons and 78% of the atoms' spin on one W and two Ta, it has 6 O at 1.95 to 2.19 Å, where Ta had 6 O at 1.89 to 2.15 Å.", "At a charge of 0 the defect can capture a hole from the valence-band top, which frees 4.19 eV. The atoms then move, by 2.7 amu^½ Å in mass-weighted distance, and give 1.05 eV to phonons, so the emission peaks at 3.14 eV. Of that relaxation, 0.29 eV is the correction for the cell's size, mostly for the ions' polarisation beyond it. The motion and its forces are only those within the cell. By the forces that set off that motion, the phonons' mean energy is 69 meV, and so the Huang–Rhys factor is 15. That makes the band 0.63 eV wide at half its height in the cold, and 0.68 eV at 300 K. The two states' parabolas cross 2.4 eV up, which is the classical barrier to capture without light. Any error in HSE06's gap passes into these energies. Stiff modes rule the phonons' mean energy, so the Huang–Rhys factor is a lower bound. This isn't the light of a transition within W's own d or f shells, which wasn't calculated. The hole is taken from its band's edge, though by this method it first traps itself in this crystal, by 0.89 eV, which would lower the zero-phonon line by as much. In our tests in GaN, this method's emission peaks were 0.15 to 0.9 eV too low.", "At a charge of −3, but for the move of the conduction-band bottom to HSE06's, electrons are bound hardly more deeply than in the perfect crystal, if at all, and may lie on the host. So that charge isn't counted. Whether a charge more negative than −1 is stable isn't known, since that turns on an energy that this method can't give.", "These numbers aren't settled, and are only for information. With the Fermi level at the valence-band top, the formation energy came out at 10.94 eV at a charge of −2 and 15.86 eV at −3. Counted from the valence-band top, the runs put the level (−1/−3) at 5.13 eV.", "O₂ is taken as no richer than at 1000 K and 1 bar, and all else is at 0 K. With the Fermi level less than 3.22 eV above the valence-band top its energy is below zero, so it would form until it had pushed the Fermi level back.", "The remaining notes are on the crystal's structure and ground state.", "The crystal's relaxation began in space group P2_1/c with 60 atoms in the primitive cell, and ended within 0.03 Å of the higher symmetry of space group P6_3/m."]}, "run_times": {"this_property": ["Our DFT code, HSE06 single point with band energies (30 atoms, 18 k-points, bands at 1 k-point): 2.2 min on 16 vCPUs (AMD EPYC).", "Our DFT code, r²SCAN single point with band energies (30 atoms, 50 k-points, bands at 4 k-points): 20 s on 4 vCPUs (AMD EPYC).", "Our DFT code, r²SCAN DFPT Γ-point phonons, permittivity and Born charges with their ground state (30 atoms, 32 k-points, further k-points of its own for the field's response): 2.1 min on 16 vCPUs (AMD EPYC).", "pydefect, finite-size charge corrections, 22 runs: 2 to 3 s each on 4 vCPUs (AMD EPYC), summing to 60 s.", "Our DFT code, r²SCAN single point, 6 runs (90 atoms, 1 k-point): from 35 s to 1.8 min (spin-polarised, charged cell) on 4 vCPUs (Intel Xeon), summing to 8.0 min.", "Its runs, timed or not, include those on the perfect crystal, and any on an element, but not those behind its hull of competing phases."]}}